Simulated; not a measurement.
{"formula": "Ag4In3", "space_group": "I4/mmm", "property": "electric field gradients and quadrupole couplings", "method": {"name": "r²SCAN", "program": "dft", "known_error": "In our tests on 74 crystals, 83 quadrupole couplings of various elements lay typically 10% from the measured ones, and within 25% four times in five, though small ones can be far off."}, "notes": ["The gradients are for atoms at rest. Vzz is the tensor's principal value of largest size. A coupling is the size of eQVzz/h, for the isotope's tabulated quadrupole moment Q (Stone, IAEA, INDC(NDS)-0833, 2021). A site's number counts its element's sites in the structure's order.", "Spin–orbit coupling is left out, which can move the gradients at and beside In. In our tests it moved some heavy elements' by next to nothing, and Bi's in Bi₂Se₃ by over half."], "caution": "Some of these results are doubtful; see the notes after them.", "structure": {"cell": {"a": 3.659, "c": 20.95}, "sites": [["Ag", "4e", 0, 0, 0.1391], ["Ag", "4e", 0, 0, 0.429], ["In", "2a", 0, 0, 0], ["In", "4e", 0, 0, 0.2925]], "relaxed_in": "r²SCAN", "starting_structure": "a calculated one from the Alexandria database"}, "values": {"sites": {"Ag1": {"Vzz_1e21_V_per_m2": -1.97, "asymmetry": 0.0}, "Ag2": {"Vzz_1e21_V_per_m2": -2.73, "asymmetry": 0.0}, "In1": {"Vzz_1e21_V_per_m2": -9.38, "asymmetry": 0.0, "Vzz_axis": "along c (towards a neighbouring Ag)", "isotope": "115In", "quadrupole_coupling_size_MHz": 175, "highest_NQR_line_MHz": 29.2}, "In2": {"Vzz_1e21_V_per_m2": -7.64, "asymmetry": 0.0, "Vzz_axis": "along c (towards a neighbouring Ag)", "isotope": "115In", "quadrupole_coupling_size_MHz": 143, "highest_NQR_line_MHz": 23.8}}}, "ground_state": {"method": "r²SCAN", "program": "dft", "energy_above_hull_meV_per_atom": 44, "magnetic_order": "none"}, "notes_on_the_results": {"notes": ["At In2, a coarser mesh of k-points changes the gradient by 5%.", "By Löwdin's projections, In1's p orbital along the axis of Vzz holds 0.98 electrons, and the two across it 0.76 each on average; In2's p orbital along the axis of Vzz holds 0.87 electrons, and the two across it 0.67 each on average. These counts move charge from anions to cations, so they compare only between sites with like neighbours, and to about 0.03 electron. In our tests such counts followed large changes of a gradient, but not always those of about 10%.", "At Ag1 and Ag2, a coarser mesh of k-points may change the gradient by up to a quarter, or by 0.04 × 10²¹ V/m² where it is small."]}, "run_times": {"this_property": ["r²SCAN single point with electric field gradients (7 atoms, 3,125 k-points): 14 s on 16 vCPUs (AMD EPYC).", "r²SCAN single point with electric field gradients (7 atoms, 1,323 k-points): 27 s on 4 vCPUs (AMD EPYC).", "r²SCAN single point (7 atoms, 675 k-points): 19 s on 4 vCPUs (AMD EPYC).", "Together these used 6.8 vCPU-minutes."]}}